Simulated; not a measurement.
{"formula": "CaZnNiF6", "space_group": "P4_2nm", "property": "magnetic ground state among collinear orders", "method": {"name": "r²SCAN+U (U = 2.4 eV on Ni)", "program": "dft", "known_error": "On oxides and halides with a U in our tests, it told rightly whether a magnet has a net moment or is an antiferromagnet in 158 of 184, missed measured ordered moments by 0.3 μB on average, and gave an order to 10 of 11 that really have none. Its competing phases and elements may have used one too. Put on one zero, their energies agreed within 0.13 meV per atom in nine of ten, but about one magnetic run in fifty ended in another state."}, "notes": ["The moments are spins alone, and a site's is that within a sphere whose radius is about 0.4 of its atom's shortest bond.", "In our tests on five chlorides and bromides, the gap in r²SCAN with a U was up to 1.5 eV too narrow. We have tested no fluoride, whose gap may be several eV too narrow."], "caution": "Some of these results are doubtful; see the notes after them.", "structure": {"cell": {"a": 4.864, "c": 9.665}, "sites": [["Ca", "2a", 0, 0, 0], ["Zn", "2a", 0, 0, 0.3324], ["Ni", "2a", 0, 0, 0.6677], ["F", "4c", 0.1794, 0.1794, 0.5018], ["F", "4c", 0.205, 0.205, 0.8188], ["F", "4c", 0.2072, 0.2072, 0.1799]], "relaxed_in": "r²SCAN+U (U = 2.4 eV on Ni)", "starting_structure": "a calculated one from the Alexandria database"}, "values": {"magnetic_order": "antiferromagnetic", "kind_of_order_is_decided_in_this_method": false, "net_moment_μB_per_formula_unit": 0.0, "site_moments_μB": {"Ni": [1.76, -1.76]}, "list_of_orders": [{"order": "the ground state's order (spins opposed in half of the Ni–Ni pairs at 4.86 Å and half at 5.93 Å)", "energy_meV_per_magnetic_atom": -0.4}, {"order": "spins opposed in all of the Ni–Ni pairs at 4.86 Å and half at 5.93 Å", "energy_meV_per_magnetic_atom": -0.1}, {"order": "parallel spins", "energy_meV_per_magnetic_atom": 0}, {"order": "spins opposed in none of the Ni–Ni pairs at 4.86 Å and half at 5.93 Å", "energy_meV_per_magnetic_atom": 0.0}]}, "ground_state": {"method": "r²SCAN+U", "program": "dft", "energy_above_hull_meV_per_atom": 45}, "notes_on_the_results": {"notes": ["By their coarse meshes of k-points, the list's energies can be several meV off.", "The lowest orders that were compared lie within 1 meV per magnetic atom of each other, so in this method the crystal would order only below about 10 K, if at all, unless other pairs of spins couple more strongly.", "The magnetic order is undecided, since the lowest states are too close to rank with confidence. One of them has a net moment of 2.0 μB per formula unit, and the values are for another. Spins are opposed in half of the Ni–Ni pairs at 4.86 Å and in half at 5.93 Å. The spins form (100) layers 2.4 Å apart, two up and two down.", "This is the lowest state found from eight collinear starts. The list's distances and energies, per Ni, are from rougher runs with fewer k-points, on the structure relaxed from parallel spins. With the full k-points, and relaxed only where that promised a gain, this state lies 0.4 meV per Ni below parallel spins. Relaxing this order promised next to no gain, so its structure is the one to which the parallel start relaxed. The gap depends on the order: in r²SCAN+U and on the same k-points, another state, with a net moment of 2.0 μB per formula unit, has a gap that is 0.20 eV narrower. The list leaves out further states, from +0.1 up."]}}